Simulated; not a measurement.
{"formula": "Rb4K3AgF8", "space_group": "R-3m", "property": "Bader charges", "method": {"name": "r²SCAN, with Bader's analysis of the density", "program": "our DFT code", "known_error": "In our tests on over 100 crystals, our DFT code's and VASP's mean charges of an element differed by 0.01 e in the median, and by about 0.3 e at most, in perchlorates, where our DFT code's match a calculation with all the electrons."}, "notes": ["A Bader charge is not an oxidation state: in a salt it's usually smaller, and in an alloy it also counts how the atoms share the space.", "Our own script averages the atoms' charges, and gives any maximum of the density on a bond between two like atoms of a non-metal or metalloid to those atoms.", "The remaining notes are on the crystal's structure and ground state.", "r²SCAN puts Cu's and Ag's filled d levels too high, so such a compound's gap is typically 1 to 2 eV too narrow, and can close."], "values": {"mean_charges_e": {"Rb": 0.88, "K": 0.87, "Ag": 0.74, "F": -0.86}, "mean_basin_volumes_Å3": {"Rb": 25.1, "K": 19.3, "Ag": 22.3, "F": 17.1}}, "structure": {"cell": {"a": 7.654, "c": 18.755}, "sites": [["Rb", "3a", 0, 0, 0], ["Rb", "9e", 0.5, 0, 0], ["K", "9d", 0.5, 0, 0.5], ["Ag", "3b", 0, 0, 0.5], ["F", "6c", 0, 0, 0.2447], ["F", "18h", 0.1629, 0.8371, 0.5763]], "relaxed_in": "r²SCAN", "starting_structure": "a calculated one from the Alexandria database"}, "ground_state": {"method": "r²SCAN", "program": "our DFT code", "energy_above_hull_meV_per_atom": 27, "magnetic_order": "none"}, "notes_on_the_results": {"notes": ["The remaining notes are on the crystal's structure and ground state.", "The crystal's relaxation began in space group C2/m with 16 atoms in the primitive cell, and ended within 0.03 Å of the higher symmetry of space group R-3m."]}, "run_times": {"this_property": ["Our DFT code, r²SCAN single point with Bader charges (16 atoms, 5×5×5 k-mesh): 6 s on 16 vCPUs (Intel Xeon)."]}}